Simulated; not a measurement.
{"series": "Guests put into the same voids of amorphous Ta₅₀N₃₂O₁₈, in which only the guest changes", "guest": "In", "host": "amorphous Ta₅₀N₃₂O₁₈", "what": "One extra In atom, put in turn into each cell's roomiest void and the roomiest that lies 4.5 Å or more from that, and the lowest way that was found out of the place in which it comes to rest. That can be the site of a host atom, which it has pushed away. These are single hops, often uphill or with neighbours moving too, and not a path across the film.", "method": "Plane-wave PAW DFT in our DFT code, in neutral cells at the host's own lattice, with a Gaussian smearing of 0.1 eV and no vibrational terms. r²SCAN relaxed the atoms to about 0.025 eV/Å, and ran climbing-image elastic bands to 0.06, at the one k-point (¼, ¼, ¼) and without the program's default test that a top has only one unstable direction. Its energies are single points with a search for lower electronic states, on a shifted 2×2×2 mesh, with a smooth cutoff centred on 540 eV, and are extrapolated to no smearing. PBEsol and RPBE have the same structures, scaled to the host's volume in that functional, with no relaxation or search of their own, so a very low barrier can come out negative. They start from r²SCAN's state, or for a foreign guest from V to Ni afresh, with a moment on it.", "search": "The learned potential PET-MAD-S 1.6 let the guest fall, up to six times, to any lower state that it found within 2 Å or behind a barrier under 0.3 eV. It then pulled it in up to 16 directions until it rested in a well 2 Å or more away, and relaxed up to six of those paths. r²SCAN ran up to four of the lowest. From r²SCAN's start, another learned potential then made bands to up to 32 points around the guest, and r²SCAN ran up to three of the lowest. Where r²SCAN met a lower start, both searches proposed again from there, for up to six rounds in all. r²SCAN's lowest band from the last start that moves the guest 1.8 Å or more is given, with any that ends in a well preferred. In 2 of the voids a like guest's result pointed to a much lower path or site, so its path, or its whole structure with this guest in its place, was tried too, with more rounds from any lower start. ", "definitions": "The solution energy is the cell's with the guest, less the host's and that of an atom of the guest's element. Where the host relaxed to a lower state once the guest was taken out, that state is the reference (host_settled_by_eV). The barrier is the path's top over its start, and the top over the element is the sum of those two. Any settling of the glass along the path counts in its top and end. An element's reference is its crystal, relaxed in each functional: body-centred tetragonal In. A rate is (kT/h) exp(−barrier/kT), with that prefactor assumed, for a guest that is already at the start. It ignores the hop back, and so is no rate of diffusion. Neighbours lie within 0.45 Å of the sum of the two covalent radii. Charges and volumes are Bader's, and are null where the program warned of unstable basins at or beside the guest, and for Be, whose charges proved erratic. Moments are Hirshfeld's, and in a host that is otherwise no magnet a small one on the cell alone may be an artefact. atoms_near lists those within 3.6 Å of the guest, by their x, y and z from it in Å. band is at the one k-point, and gives each image's distance of the guest from its start in Å, and its energy in eV. Of the other bands, an unfinished one was usually stopped as too high, so its top is no saddle, and one to no well ends under 0.05 eV below its top. band's_warnings are the program's own codes. estimated_change_at_a_relaxed_volume_eV comes from the pressures and the bulk modulus, and isn't included in any value.", "lab_check": "This missed its check. It rests on three loose measurements of Cu's activation energy, with a mark of 25% on average. The last probably includes the energy of solution, and our mean top over the element is 58% under it. We found no value that we could use for amorphous Ta–N, Ta–Si–N, Ti–Si–N, W–N or a carbide. In 32 scored cases in metallic glasses the same barrier was on average 53% off, and too low in all. So these single hops' barriers and rates shouldn't be taken for those of long-range diffusion. No solution energy was checked.", "known_errors": "Sites differ, so in nitrides and carbides a case's mean solution energy has a standard error of about 0.24 eV (34% of its typical size), and its mean barrier one of 0.23 eV (18%). In other hosts those are 0.16 eV (26%) and 0.18 eV (16%). A missed path leaves a barrier too high, and a missed site leaves a solution energy too high and usually its barrier too low. A settling of the glass that no run exposed counts as binding, and leaves a solution energy too low. The later rounds of the search lowered the first round's top by over 0.1 eV in 161 of 791 voids. In 5% of hops the motion across the top is chiefly the host's, so the barrier of the guest's own step may differ. In 15 cases, a search twice as hard from another seed moved 90 solution energies by a mean of 0.24 eV (31% of their mean size): 22 down and 14 up by over 0.1 eV, and at worst by 2.0. It moved 88 barriers by a mean of 0.29 eV (22% of their mean size): 22 down and 24 up by over 0.1 eV, and at worst by 2.5. It moved those 15 cases' mean barriers by a mean of 0.16 eV (12% of their mean size). Going from the one k-point to the mesh moved 1309 barriers of voids and vacancies by a mean of 0.05 eV (5% of their mean size), and a 3×3×3 mesh then moved 16 voids' barriers by a mean of 0.02 eV (1% of their mean size). VASP's r²SCAN, on the same structures, differed from 23 barriers by a mean of 0.005 eV (0.5% of their mean size). The test of a top's order left 13 voids' barriers unchanged, 12 of them in metallic glasses. Three more, in trial cells of nitrides, gave no comparison, as the repeat found a lower start. No larger cell was tried.", "the_host": {"cells": "3 periodic cells with no surface, chosen from four or five for a low energy and no strong Bragg peak, though so small a cell can be partly ordered or demixed. Learned potentials quenched them from the melt (NEP89, under 1 GPa, at about 100 and 600 K/ps; PET-MAD-S 1.6 at about 300 K/ps), with springs to keep hot anions from pairing. The learned PET-MAD-S 1.6 annealed each briefly and kept whichever of 410 or more local disturbances, swaps of unlike atoms among them, lowered it, and r²SCAN relaxed it to about zero stress. Such a glass can still settle further, and a deposited film can be more porous, less pure or crystalline.", "atoms_in_a_cell": {"N": 36, "O": 20, "Ta": 56}, "in_r²SCAN_without_spin": {"density_g_cm3": 13.16, "one_cell's_rough_bulk_modulus_GPa": 230, "states_at_the_Fermi_level_per_eV_and_atom": 0.28, "mean_Bader_charges_e": {"N": -1.71, "O": -1.29, "Ta": 1.56}}}, "over_the_voids": {"top_over_the_element_eV": {"count": 6, "r²SCAN's_standard_error": 0.58, "methods'_agreement_beyond_0.05_eV": {"on_each_member's_sign": {"agree": 6, "disagree": 0}, "on_each_pair's_order": {"agree": 13, "disagree": 2}}}}, "voids": [{"cell": 1, "top_over_the_element_eV": {"r²SCAN": 3.18, "PBEsol": 2.86, "RPBE": 3.34}, "in_r²SCAN": {"start's_distance_from_the_void_Å": 0.1, "at_the_start": {"neighbours": {"N": {"count": 1, "shortest_Å": 2.4, "mean_Å": 2.4}, "O": {"count": 3, "shortest_Å": 2.14, "mean_Å": 2.28}, "Ta": {"count": 8, "shortest_Å": 2.71, "mean_Å": 3.01}}, "charge_e": 0.72, "volume_Å³": 14.7, "moment_μB": 0.0}, "host_atoms_displaced_over_1_Å_at_the_start": {}, "rise_in_the_cell's_pressure_on_insertion_GPa": 2.14, "estimated_change_at_a_relaxed_volume_eV": {"solution_energy": -0.09, "barrier": -0.01}, "at_the_top": {"neighbours": {"N": {"count": 1, "shortest_Å": 2.49, "mean_Å": 2.49}, "O": {"count": 2, "shortest_Å": 2.14, "mean_Å": 2.23}, "Ta": {"count": 9, "shortest_Å": 2.8, "mean_Å": 3.05}}, "charge_e": 0.5, "volume_Å³": 16.3, "moment_μB": 0.0, "atoms_near": "O -0.86 -0.38 1.93; O 0.43 2.16 0.68; N -2.16 -1.23 -0.19; N -1.01 -0.34 -2.40; Ta -0.30 2.41 -1.40; Ta 1.01 0.24 -2.62; O 1.19 -2.01 1.62; Ta -0.55 -2.23 -1.69; Ta -1.15 -2.39 1.27; O 1.78 1.90 -1.53; Ta 2.45 -1.77 -0.11; O 1.52 0.62 2.59; Ta 2.75 1.46 0.26; Ta -2.79 0.37 -1.36; Ta 0.00 2.00 2.67; N 2.74 -0.62 -1.84; Ta -3.03 -0.12 1.51; O 3.35 -0.27 0.93; N -0.20 -3.56 -0.01"}, "moving_most_across_the_top": "N, 2.6 Å from the guest", "at_the_end": {"neighbours": {"N": {"count": 2, "shortest_Å": 2.07, "mean_Å": 2.27}, "Ta": {"count": 9, "shortest_Å": 2.74, "mean_Å": 3.21}}, "charge_e": 0.53, "volume_Å³": 18.6, "moment_μB": 0.0}, "jump_Å": 2.84, "neighbours_left_behind": 8, "other_atoms_that_moved_over_1_Å": ["Ta 2.2", "N 1.4"], "band": [[0.0, 0.0], [0.2, 0.19], [0.6, 0.4], [0.7, 0.11], [0.7, 0.06], [0.7, -0.28], [0.9, 0.11], [1.0, -0.16], [1.9, -0.31], [2.6, -0.22], [2.8, -0.1]], "band's_warnings": ["neb_end_point"], "other_bands'_tops_eV": ["0.63 (unfinished)", "1.68 (unfinished)", "2.01 (unfinished)", "2.37 (unfinished)"], "moved_with_spin": false, "rise_in_the_cell's_pressure_from_start_to_top_GPa": 0.13}}, {"cell": 1, "top_over_the_element_eV": {"r²SCAN": 3.1, "PBEsol": 2.85, "RPBE": 3.81}, "in_r²SCAN": {"start's_distance_from_the_void_Å": 1.2, "at_the_start": {"neighbours": {"O": {"count": 2, "shortest_Å": 2.08, "mean_Å": 2.22}, "Ta": {"count": 4, "shortest_Å": 2.83, "mean_Å": 3.04}}, "charge_e": 0.75, "volume_Å³": 18.9, "moment_μB": 0.0, "atoms_near": "O -1.07 1.08 -1.42; O -0.38 -2.30 -0.36; O -0.26 2.42 1.07; Ta 1.04 -1.33 2.27; O 2.44 0.02 1.59; N -0.97 -1.28 2.46; Ta 2.83 -0.80 -0.19; Ta -2.63 -0.42 1.59; O 1.03 0.88 -2.86; O 1.53 2.74 -0.75; O -2.34 -1.34 -1.80; Ta -0.63 3.12 -0.81; O -0.17 -1.17 -3.12; N 2.02 -2.22 -1.45; O -1.94 1.24 2.62; Ta -1.60 -2.95 1.25"}, "host_atoms_displaced_over_1_Å_at_the_start": {"O": 1}, "rise_in_the_cell's_pressure_on_insertion_GPa": 0.75, "estimated_change_at_a_relaxed_volume_eV": {"solution_energy": -0.01, "barrier": -0.02}, "at_the_top": {"neighbours": {"N": {"count": 1, "shortest_Å": 2.45, "mean_Å": 2.45}, "O": {"count": 5, "shortest_Å": 1.98, "mean_Å": 2.18}, "Ta": {"count": 5, "shortest_Å": 2.72, "mean_Å": 3.2}}, "charge_e": 1.78, "volume_Å³": 13.1, "moment_μB": 0.0}, "moving_most_across_the_top": "O, 2.1 Å from the guest", "at_the_end": {"neighbours": {"N": {"count": 1, "shortest_Å": 2.53, "mean_Å": 2.53}, "O": {"count": 5, "shortest_Å": 1.99, "mean_Å": 2.14}, "Ta": {"count": 5, "shortest_Å": 2.7, "mean_Å": 3.19}}, "charge_e": 1.86, "volume_Å³": 11.9, "moment_μB": 0.0}, "jump_Å": 2.22, "neighbours_left_behind": 4, "other_atoms_that_moved_over_1_Å": ["O 1.6"], "band": [[0.0, 0.0], [0.4, 0.15], [0.8, 0.28], [1.3, 0.9], [1.8, 1.27], [2.1, 1.89], [2.2, 1.7], [2.2, 1.6]], "other_bands'_tops_eV": ["1.92", "2.57 (unfinished)", "3.15 (unfinished)"], "moved_with_spin": false, "rise_in_the_cell's_pressure_from_start_to_top_GPa": 0.44}}, {"cell": 2, "doubts": ["Some of these results are doubtful; see the notes after them."], "host_settled_by_eV": {"r²SCAN": 0.62}, "in_r²SCAN": {"start's_distance_from_the_void_Å": 1.0, "at_the_start": {"neighbours": {"O": {"count": 3, "shortest_Å": 2.28, "mean_Å": 2.32}, "Ta": {"count": 6, "shortest_Å": 2.82, "mean_Å": 3.14}}, "charge_e": 0.76, "volume_Å³": 17.9, "moment_μB": 0.0}, "host_atoms_displaced_over_1_Å_at_the_start": {"N": 2, "O": 2, "Ta": 2}, "rise_in_the_cell's_pressure_on_insertion_GPa": 0.73, "estimated_change_at_a_relaxed_volume_eV": {"solution_energy": 0.07, "barrier": 0.09}, "at_the_top": {"neighbours": {"N": {"count": 1, "shortest_Å": 2.28, "mean_Å": 2.28}, "O": {"count": 3, "shortest_Å": 2.21, "mean_Å": 2.3}, "Ta": {"count": 6, "shortest_Å": 2.71, "mean_Å": 3.08}}, "charge_e": 1.0, "volume_Å³": 17.0, "moment_μB": 0.0}, "moving_most_across_the_top": "N, 3.0 Å from the guest", "at_the_end": {"neighbours": {"N": {"count": 2, "shortest_Å": 2.42, "mean_Å": 2.49}, "O": {"count": 2, "shortest_Å": 2.31, "mean_Å": 2.36}, "Ta": {"count": 6, "shortest_Å": 2.82, "mean_Å": 3.12}}, "charge_e": 0.93, "volume_Å³": 16.9, "moment_μB": 0.0}, "jump_Å": 2.54, "neighbours_left_behind": 7, "other_atoms_that_moved_over_1_Å": ["N 1.6", "Ta 1.2"], "band": [[0.0, 0.0], [0.2, 0.31], [0.3, 0.4], [0.3, 0.44], [0.3, 0.26], [0.4, 0.42], [1.1, 1.02], [1.6, 1.24], [1.8, 1.46], [2.0, 1.02], [2.5, 0.8]], "other_bands'_tops_eV": ["2.45", "3.16", "2.45 (unfinished)", "3.03 (unfinished)", "3.47 (unfinished)", "4.20 (unfinished)"], "moved_with_spin": false, "rise_in_the_cell's_pressure_from_start_to_top_GPa": 1.89}, "notes_on_the_results": {"doubts": ["The host settled by 0.6 eV around this guest, so its cell is no longer quite the one that other guests met."]}}, {"cell": 2, "top_over_the_element_eV": {"PBEsol": 5.84, "RPBE": 6.24}, "in_r²SCAN": {"start's_distance_from_the_void_Å": 4.5, "at_the_start": {"neighbours": {"O": {"count": 3, "shortest_Å": 2.18, "mean_Å": 2.32}, "Ta": {"count": 4, "shortest_Å": 2.89, "mean_Å": 3.22}}, "charge_e": 0.92, "volume_Å³": 21.0, "moment_μB": 0.0, "cell's_moment_μB": 0.4}, "host_atoms_displaced_over_1_Å_at_the_start": {"N": 1, "O": 3, "Ta": 1}, "rise_in_the_cell's_pressure_on_insertion_GPa": 1.07, "estimated_change_at_a_relaxed_volume_eV": {"solution_energy": -0.03, "barrier": -0.28}, "at_the_top": {"neighbours": {"N": {"count": 2, "shortest_Å": 2.12, "mean_Å": 2.13}, "O": {"count": 1, "shortest_Å": 2.03, "mean_Å": 2.03}, "Ta": {"count": 6, "shortest_Å": 2.56, "mean_Å": 3.13}}, "charge_e": 1.26, "volume_Å³": 14.2, "moment_μB": 0.0}, "moving_most_across_the_top": "the guest", "at_the_end": {"neighbours": {"N": {"count": 4, "shortest_Å": 2.15, "mean_Å": 2.3}, "O": {"count": 1, "shortest_Å": 2.06, "mean_Å": 2.06}, "Ta": {"count": 5, "shortest_Å": 2.57, "mean_Å": 2.94}}, "charge_e": 1.19, "volume_Å³": 13.8, "moment_μB": 0.0}, "jump_Å": 3.24, "neighbours_left_behind": 4, "other_atoms_that_moved_over_1_Å": ["Ta 1.1", "O 1.0"], "band": [[0.0, 0.0], [0.0, 0.19], [0.1, 0.26], [0.3, 0.57], [0.4, 1.36], [0.8, 2.56], [1.4, 3.57], [1.8, 3.88], [2.2, 4.53], [2.8, 4.92], [3.2, 4.86]], "other_bands'_tops_eV": ["5.18 (unfinished)"], "moved_with_spin": false, "rise_in_the_cell's_pressure_from_start_to_top_GPa": 2.84}}, {"cell": 3, "doubts": ["Some of these results are doubtful; see the notes after them."], "host_settled_by_eV": {"r²SCAN": 0.15}, "in_r²SCAN": {"start's_distance_from_the_void_Å": 1.3, "at_the_start": {"neighbours": {"N": {"count": 1, "shortest_Å": 2.32, "mean_Å": 2.32}, "O": {"count": 1, "shortest_Å": 2.43, "mean_Å": 2.43}, "Ta": {"count": 4, "shortest_Å": 3.18, "mean_Å": 3.32}}, "charge_e": 0.75, "volume_Å³": 23.9, "moment_μB": 0.0}, "host_atoms_displaced_over_1_Å_at_the_start": {"O": 1, "Ta": 1}, "rise_in_the_cell's_pressure_on_insertion_GPa": 0.14, "estimated_change_at_a_relaxed_volume_eV": {"solution_energy": 0.0, "barrier": -0.09}, "at_the_top": {"neighbours": {"O": {"count": 2, "shortest_Å": 2.22, "mean_Å": 2.24}, "Ta": {"count": 4, "shortest_Å": 2.97, "mean_Å": 3.14}}, "charge_e": 0.88, "volume_Å³": 20.5, "moment_μB": 0.0}, "moving_most_across_the_top": "O, 2.2 Å from the guest", "at_the_end": {"neighbours": {"O": {"count": 3, "shortest_Å": 2.23, "mean_Å": 2.27}, "Ta": {"count": 5, "shortest_Å": 2.92, "mean_Å": 3.19}}, "charge_e": 0.94, "volume_Å³": 19.0, "moment_μB": 0.0}, "jump_Å": 2.5, "neighbours_left_behind": 5, "other_atoms_that_moved_over_1_Å": ["O 2.0", "O 1.6", "O 1.1"], "band": [[0.0, 0.0], [0.2, 0.37], [0.6, 0.69], [1.4, 1.17], [1.9, 1.72], [2.3, 2.13], [2.5, 2.55], [2.7, 3.01], [2.6, 2.91], [2.5, 2.66], [2.5, 2.33]], "other_bands'_tops_eV": ["5.31", "1.83 (to no well)", "2.35 (to no well)"], "proposed_paths_that_gave_no_band": 1, "moved_with_spin": false, "rise_in_the_cell's_pressure_from_start_to_top_GPa": 1.57}, "notes_on_the_results": {"doubts": ["The motion across the top is chiefly that of other atoms, so the barrier of the hopping atom's own step may differ."]}}, {"cell": 3, "doubts": ["Some of these results are doubtful; see the notes after them."], "top_over_the_element_eV": {"PBEsol": 3.96, "RPBE": 4.65}, "in_r²SCAN": {"start's_distance_from_the_void_Å": 0.6, "at_the_start": {"neighbours": {"N": {"count": 1, "shortest_Å": 2.16, "mean_Å": 2.16}, "O": {"count": 2, "shortest_Å": 2.16, "mean_Å": 2.3}, "Ta": {"count": 8, "shortest_Å": 2.74, "mean_Å": 3.02}}, "charge_e": 0.59, "volume_Å³": 16.1, "moment_μB": 0.0}, "host_atoms_displaced_over_1_Å_at_the_start": {}, "rise_in_the_cell's_pressure_on_insertion_GPa": 2.07, "estimated_change_at_a_relaxed_volume_eV": {"solution_energy": -0.08, "barrier": 0.04}, "at_the_top": {"neighbours": {"N": {"count": 2, "shortest_Å": 2.1, "mean_Å": 2.24}, "O": {"count": 3, "shortest_Å": 2.02, "mean_Å": 2.21}, "Ta": {"count": 6, "shortest_Å": 2.74, "mean_Å": 3.06}}, "charge_e": 1.54, "volume_Å³": 13.4, "moment_μB": 0.0}, "moving_most_across_the_top": "the guest", "at_the_end": {"neighbours": {"N": {"count": 2, "shortest_Å": 2.3, "mean_Å": 2.36}, "O": {"count": 2, "shortest_Å": 2.15, "mean_Å": 2.27}, "Ta": {"count": 7, "shortest_Å": 2.89, "mean_Å": 3.17}}, "charge_e": 0.95, "volume_Å³": 17.4, "moment_μB": 0.0}, "jump_Å": 3.25, "neighbours_left_behind": 7, "other_atoms_that_moved_over_1_Å": [], "band": [[0.0, 0.0], [0.5, 0.68], [1.7, 1.01], [2.8, 0.06], [3.4, -0.33], [4.5, -1.11], [5.7, -2.4], [6.3, -2.63], [5.4, -1.95], [4.2, -0.75], [3.2, -0.38]], "band's_warnings": ["neb_end_point"], "other_bands'_tops_eV": ["1.01", "1.01", "1.01", "1.83 (unfinished)"], "proposed_paths_that_gave_no_band": 1, "moved_with_spin": false, "rise_in_the_cell's_pressure_from_start_to_top_GPa": -0.52}, "notes_on_the_results": {"doubts": ["Between its ends the band dips 2.3 eV below both, so the barrier isn't that of leaving the lowest state on the way."]}}], "run_times": ["a search for paths on the learned potential PET-MAD-S 1.6 (113 atoms): 5,014 s on 16 vCPUs (AMD EPYC).", "r²SCAN relaxations and elastic bands in our DFT code, for a guest in a void, 20 runs (113 atoms): 24 to 203 s each on one H100.", "searches for saddles and their ends with a learned potential, and not DFT, 9 runs (113 atoms): 14 to 180 s each on one shared H100.", "searches for lower electronic states, and single points in r²SCAN, PBEsol and RPBE, in our DFT code, 9 runs (112 to 113 atoms): 51 to 189 s each on one H100.", "a search for paths on the learned potential PET-MAD-S 1.6, 4 runs (113 atoms): 1,562 to 2,438 s each on 4 vCPUs (AMD EPYC).", "r²SCAN relaxation of an element's crystal in our DFT code (1 atoms): 119 s on 8 vCPUs (Intel Xeon).", "PBEsol relaxation of an element's crystal in our DFT code (1 atoms): 98 s on 8 vCPUs (Intel Xeon).", "RPBE relaxation of an element's crystal in our DFT code (1 atoms): 97 s on 8 vCPUs (Intel Xeon).", "searches for lower electronic states, and single points in r²SCAN, PBEsol and RPBE, in our DFT code, 2 runs (112 atoms): 53 to 59 s each on one H200."]}